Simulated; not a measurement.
{"material": "amorphous SiO₂/largely crystalline HfO₂ with an oxide layer of Zr, at 10.9×10¹⁴ cations/cm²", "family": "thinner and thicker dipole layers between amorphous silica and largely crystalline hafnia", "design": {"dopant": "Zr", "codopant": null, "share": 50, "cations": 12}, "added_cations_1e14_per_cm2": {"Zr": 10.88}, "method": "Learned potentials made this structure. NEP89 quenched the two films, and PET-MAD relaxed them, and then, with every mass set to 25 u, melted the middle of the stack at 5000 K, held it at 3200 K for 4.5 ps, cooled it to 1400 K in 9 ps and then to 100 K, and relaxed it. r²SCAN at 500 eV (PAW, Γ point, dipole correction) then relaxed it for up to 12 steps, towards 0.12 eV/Å. Atoms tagged 0 stayed where the potentials put them, and those tagged 2 moved as one body. The undoped stacks' and crystalline oxides' values were calculated beforehand in the DFT code, with the same PAW files. A threshold shift is the vacuum step of a blank, which is the same stack with a layer of HfO₂, less this stack's. The blank's layer has as many cations as this one. What HSE06 adds to the blank is taken from a blank with eight. No cell was tested for whether bonds still join the silica to the hafnia.", "check_against_measurements": "At this dose the method failed its check. With La, Al and Y, mean shifts from the blank were 0.37 V off, where predicting no shift gives 0.29, though the three came out in the measured order. From the stack with no layer, which wasn't the check's zero, they were 0.20 V off. The measured values were interpolated or scaled from other doses, and the other elements and quantities are unchecked at this one. No measured shift was compared for Zr.", "limits": "There is no silicon channel, gate metal or fixed charge, and the layer was put at the interface by hand. The potentials have no explicit long-range electrostatics. PET-MAD's energies favour large dipoles more than r²SCAN's do, so it probably exaggerates differences between layers. The slab's free faces can set its gap. The melt's height is fixed by an assumed volume for each oxide, which the added thickness mostly repeats.", "note": "This is one small glass. Its step scatters from glass to glass by 0.6 to 1.2 V, depending on the layer, so only the mean of many is a prediction. A state's shares are as the DFT code divides it among the atoms, and another division would give other shares.", "zero_of_the_shifts": "The blank only adds HfO₂ to HfO₂, which should shift nothing, yet its vacuum step lies 0.41 ± 0.05 V from that of the stack with no layer, for an unknown cause. So the zero of these shifts is unsure by about that much, and those from the blank were mostly more negative than the measured ones. This layer's mean shift is negative from the blank and positive from the stack with no layer, so the calculation doesn't show which way it moves a threshold.", "threshold_shift_of_all_cells_V": {"mean": -0.118, "standard_error": 0.066, "cells": 128, "mean_from_the_stack_with_no_layer": 0.292}, "r2SCAN": {"vacuum_step_hafnia_less_silica_eV": -0.345, "slab_gap_eV": 3.889, "highest_filled_state_shares": {"O": 0.95, "Si": 0.0, "Hf": 0.05, "Zr": 0.0}, "lowest_empty_state_shares": {"O": 0.63, "Si": 0.35, "Hf": 0.0, "Zr": 0.01}, "threshold_shift_V": -1.586, "largest_force_left_eV_per_angstrom": 0.077, "dopants": {"Zr": {"effective_coordination_number": 5.33, "oxygen_bond_angstrom": 2.084, "share_of_its_oxygens_on_Si": 0.21, "share_of_its_oxygens_on_Hf": 0.6}}, "Si_O_Si_bridges": 42, "oxygens_on_one_Si": 11, "O_O_bonds": 0}, "structure_from_the_learned_potentials": {"cell_angstrom": [10.5, 10.5, 30.0], "elements": "O O O Si O Si O Si O O O Si Si O Si O Si O O Si O O O Si Si O O O Si Si O Si O Si O Si O Si O Si O O Si O Si O O O O Si O O O O O O O O O O Si O Si O Si O O O O O Si O O O O O Hf O Hf Hf Hf Hf O O O O Hf O O Hf O O Hf O O Hf O O Hf O O O Hf O O O O Hf O Hf Hf O O O Hf O Hf O Hf O Hf O O Hf O O O O O O O O O O Hf Hf O Hf O Hf O O Hf O Zr O Zr Zr Zr O O O Zr O O Zr O O O O Zr O O Zr O O O Zr O Zr O O O Zr Zr O O O O O", "tags": "000101100101110000010110110111000110101010011011010010101100001101010001111121112211212122222212221121112121221222111212111222212112112122122112111111111111111111111111111111111111", "positions_angstrom": [[5.747, 2.725, 7.422], [1.735, 3.892, 5.454], [0.318, 4.396, 7.6], [6.111, 3.173, 8.918], [6.294, 5.914, 7.282], [4.617, 4.264, 11.172], [0.599, 4.713, 12.778], [0.259, 4.372, 5.973], [9.318, 0.576, 5.192], [1.18, 5.71, 15.558], [5.131, 6.697, 5.186], [9.815, 9.027, 11.174], [0.176, 5.241, 8.95], [2.994, 4.169, 11.385], [8.843, 1.992, 5.852], [10.344, 5.91, 5.57], [7.461, 5.685, 8.384], [9.013, 8.357, 5.832], [1.593, 8.544, 7.556], [6.742, 9.272, 10.865], [6.5, 4.325, 5.231], [5.698, 9.094, 9.593], [9.92, 7.825, 12.244], [5.953, 2.95, 5.833], [1.55, 8.065, 9.1], [6.487, 7.962, 11.8], [3.918, 0.04, 8.419], [9.846, 1.195, 9.766], [10.145, 1.435, 11.332], [4.29, 8.968, 8.791], [9.634, 3.344, 5.362], [9.035, 6.769, 6.034], [1.346, 0.962, 8.224], [1.788, 3.599, 12.345], [4.96, 4.13, 9.571], [6.416, 5.857, 5.653], [0.39, 8.754, 9.965], [2.049, 9.017, 6.073], [6.032, 1.826, 9.833], [10.226, 0.905, 8.255], [7.092, 6.462, 9.741], [4.352, 7.884, 7.525], [3.193, 3.701, 6.182], [1.201, 6.452, 9.023], [6.638, 6.42, 11.328], [0.735, 9.336, 5.216], [3.038, 8.369, 9.685], [7.758, 5.573, 12.103], [9.304, 1.963, 7.421], [5.516, 1.491, 11.392], [8.743, 6.346, 7.606], [9.842, 10.011, 7.528], [2.544, 3.094, 13.69], [4.4, 3.028, 5.269], [8.334, 9.196, 10.488], [3.531, 5.275, 6.663], [5.188, 5.715, 11.589], [0.974, 2.78, 16.285], [7.236, 1.981, 5.517], [2.794, 10.474, 6.181], [9.833, 9.723, 5.928], [7.792, 6.409, 5.078], [0.723, 10.196, 15.23], [8.892, 2.282, 11.894], [3.943, 6.858, 6.289], [10.234, 10.424, 11.917], [7.516, 4.09, 8.701], [9.912, 4.746, 10.19], [2.828, 7.73, 5.476], [3.059, 2.506, 7.304], [2.815, 0.906, 7.534], [6.478, 0.178, 11.65], [3.079, 4.264, 17.397], [9.236, 4.951, 17.391], [1.475, 10.419, 16.708], [3.843, 8.274, 19.297], [0.56, 5.617, 24.491], [9.386, 8.026, 21.206], [9.236, 4.208, 19.336], [0.623, 1.4, 20.788], [2.311, 8.281, 23.386], [7.559, 5.618, 24.491], [9.374, 2.776, 21.251], [5.804, 5.56, 21.209], [7.56, 6.87, 22.908], [9.236, 0.261, 20.781], [9.309, 8.281, 23.389], [5.804, 2.734, 21.318], [7.558, 4.146, 23.104], [5.806, 3.03, 23.393], [0.558, 9.396, 23.104], [9.308, 4.47, 24.918], [7.561, 0.365, 24.497], [7.557, 1.619, 22.916], [7.421, 9.199, 15.536], [0.559, 0.364, 24.498], [5.814, 9.718, 24.919], [2.309, 4.468, 24.921], [2.414, 4.114, 19.385], [2.306, 2.791, 21.106], [7.562, 9.398, 23.1], [2.37, 5.457, 20.869], [5.616, 9.255, 19.042], [5.831, 3.833, 17.575], [5.804, 1.662, 24.87], [0.71, 8.068, 19.251], [2.308, 6.91, 24.859], [0.689, 6.71, 20.794], [5.809, 6.913, 24.861], [4.058, 5.617, 24.489], [5.879, 4.126, 19.794], [4.056, 4.144, 23.101], [9.307, 9.716, 24.922], [9.311, 1.66, 24.87], [2.247, 9.367, 18.481], [3.811, 0.27, 18.605], [3.395, 0.882, 14.016], [2.307, 1.658, 24.872], [9.442, 9.208, 19.395], [5.807, 4.472, 24.915], [3.993, 1.291, 20.725], [0.522, 2.774, 19.13], [5.711, 8.077, 21.169], [2.307, 3.027, 23.396], [0.559, 6.869, 22.906], [4.06, 6.87, 22.906], [2.312, 9.715, 24.917], [2.304, 7.91, 21.366], [9.312, 6.911, 24.863], [9.413, 5.552, 20.782], [7.413, 5.429, 19.261], [0.559, 1.617, 22.914], [5.835, 7.62, 17.555], [0.648, 0.138, 19.073], [9.307, 3.029, 23.395], [4.035, 6.834, 20.815], [4.056, 1.618, 22.914], [5.812, 8.281, 23.387], [9.356, 6.788, 15.296], [4.061, 0.365, 24.497], [4.064, 9.397, 23.103], [4.181, 2.753, 19.268], [7.613, 1.476, 20.859], [0.559, 4.144, 23.104], [0.055, 1.426, 17.441], [2.131, 7.825, 17.093], [7.736, 7.486, 16.365], [0.237, 6.536, 17.203], [2.913, 7.797, 15.117], [3.954, 6.087, 15.531], [9.796, 0.39, 15.547], [6.577, 2.088, 15.839], [7.502, 6.827, 20.769], [0.975, 2.37, 11.614], [6.758, 5.685, 16.012], [7.808, 3.871, 16.111], [5.874, 0.316, 20.443], [2.339, 0.254, 20.916], [3.782, 9.558, 14.707], [6.131, 0.215, 17.614], [7.778, 0.49, 16.344], [1.497, 0.511, 14.075], [7.496, 8.533, 19.492], [9.079, 4.162, 12.413], [2.194, 7.084, 13.442], [0.768, 5.408, 18.911], [4.138, 1.0, 12.126], [4.997, 5.763, 17.152], [8.596, 3.916, 14.304], [2.28, 3.974, 15.615], [0.786, 8.608, 14.915], [8.832, 0.082, 18.027], [9.242, 7.835, 17.693], [4.952, 1.9, 17.306], [0.273, 6.868, 13.784], [3.774, 1.98, 15.724], [5.496, 3.083, 11.931], [8.832, 2.389, 17.048], [7.582, 2.878, 19.436], [4.295, 5.471, 19.192]]}, "structure_after_r2SCAN": {"cell_angstrom": [10.5, 10.5, 30.0], "elements": "O O O Si O Si O Si O O O Si Si O Si O Si O O Si O O O Si Si O O O Si Si O Si O Si O Si O Si O Si O O Si O Si O O O O Si O O O O O O O O O O Si O Si O Si O O O O O Si O O O O O Hf O Hf Hf Hf Hf O O O O Hf O O Hf O O Hf O O Hf O O Hf O O O Hf O O O O Hf O Hf Hf O O O Hf O Hf O Hf O Hf O O Hf O O O O O O O O O O Hf Hf O Hf O Hf O O Hf O Zr O Zr Zr Zr O O O Zr O O Zr O O O O Zr O O Zr O O O Zr O Zr O O O Zr Zr O O O O O", "tags": "000101100101110000010110110111000110101010011011010010101100001101010001111121112211212122222212221121112121221222111212111222212112112122122112111111111111111111111111111111111111", "positions_angstrom": [[5.747, 2.725, 7.422], [1.735, 3.892, 5.454], [0.318, 4.396, 7.6], [6.165, 3.159, 8.889], [6.294, 5.914, 7.282], [4.644, 4.215, 11.088], [0.775, 4.736, 12.583], [0.259, 4.372, 5.973], [9.318, 0.576, 5.192], [1.698, 5.783, 15.261], [5.131, 6.697, 5.186], [9.846, 8.994, 11.149], [0.193, 5.274, 8.924], [3.017, 4.094, 11.144], [8.843, 1.992, 5.852], [10.344, 5.91, 5.57], [7.461, 5.685, 8.384], [9.013, 8.357, 5.832], [1.593, 8.544, 7.556], [6.782, 9.23, 10.855], [6.5, 4.325, 5.231], [5.721, 9.1, 9.585], [10.042, 7.742, 12.131], [5.953, 2.95, 5.833], [1.574, 8.092, 9.104], [6.47, 7.932, 11.792], [3.918, 0.04, 8.419], [9.822, 1.159, 9.758], [10.108, 1.407, 11.328], [4.308, 8.972, 8.794], [9.634, 3.344, 5.362], [9.035, 6.769, 6.034], [1.346, 0.962, 8.224], [1.87, 3.552, 12.178], [4.999, 4.091, 9.502], [6.416, 5.857, 5.653], [0.425, 8.832, 9.923], [2.049, 9.017, 6.073], [6.203, 1.795, 9.753], [10.226, 0.905, 8.255], [7.074, 6.469, 9.722], [4.352, 7.884, 7.525], [3.193, 3.701, 6.182], [1.208, 6.48, 9.025], [6.629, 6.387, 11.312], [0.735, 9.336, 5.216], [3.063, 8.368, 9.686], [7.752, 5.529, 12.048], [9.304, 1.963, 7.421], [5.65, 1.463, 11.269], [8.743, 6.346, 7.606], [9.842, 10.011, 7.528], [2.758, 3.071, 13.435], [4.4, 3.028, 5.269], [8.361, 9.094, 10.463], [3.531, 5.275, 6.663], [5.181, 5.669, 11.534], [1.512, 2.884, 16.022], [7.236, 1.981, 5.517], [2.794, 10.474, 6.181], [9.833, 9.723, 5.928], [7.792, 6.409, 5.078], [1.135, 10.167, 14.925], [8.872, 2.292, 11.863], [3.943, 6.858, 6.289], [10.183, 10.4, 11.921], [7.516, 4.09, 8.701], [9.888, 4.782, 10.135], [2.828, 7.73, 5.476], [3.059, 2.506, 7.304], [2.815, 0.906, 7.534], [6.61, 0.167, 11.612], [3.638, 4.382, 17.08], [9.786, 5.005, 17.14], [1.966, 10.471, 16.341], [4.391, 8.409, 18.95], [1.14, 5.809, 24.139], [9.973, 8.216, 20.854], [9.84, 4.334, 19.122], [1.193, 1.525, 20.45], [2.891, 8.474, 23.034], [8.139, 5.81, 24.139], [9.929, 2.973, 20.9], [6.369, 5.738, 20.855], [8.14, 7.062, 22.555], [9.807, 0.444, 20.434], [9.889, 8.473, 23.037], [6.396, 2.917, 20.966], [8.137, 4.338, 22.751], [6.386, 3.222, 23.041], [1.138, 9.588, 22.751], [9.888, 4.662, 24.566], [8.14, 0.558, 24.145], [8.137, 1.811, 22.563], [7.926, 9.311, 15.218], [1.139, 0.557, 24.145], [6.394, 9.91, 24.566], [2.889, 4.66, 24.569], [2.989, 4.266, 19.076], [2.879, 2.964, 20.756], [8.142, 9.591, 22.748], [2.947, 5.622, 20.551], [6.164, 9.382, 18.742], [6.353, 3.993, 17.256], [6.384, 1.854, 24.518], [1.269, 8.167, 18.86], [2.887, 7.102, 24.507], [1.27, 6.874, 20.462], [6.389, 7.105, 24.509], [4.638, 5.81, 24.137], [6.454, 4.289, 19.446], [4.636, 4.336, 22.749], [9.887, 9.909, 24.569], [9.89, 1.852, 24.518], [2.802, 9.445, 18.092], [4.318, 0.407, 18.239], [3.697, 0.904, 13.772], [2.886, 1.85, 24.52], [10.01, 9.346, 19.057], [6.386, 4.664, 24.563], [4.554, 1.455, 20.412], [1.051, 2.865, 18.801], [6.263, 8.262, 20.808], [2.887, 3.219, 23.044], [1.139, 7.061, 22.554], [4.639, 7.062, 22.554], [2.891, 9.908, 24.564], [2.87, 8.091, 21.004], [9.891, 7.103, 24.511], [9.979, 5.743, 20.506], [8.01, 5.568, 18.955], [1.139, 1.81, 22.562], [6.349, 7.747, 17.258], [1.23, 0.23, 18.744], [9.887, 3.222, 23.043], [4.595, 6.992, 20.475], [4.636, 1.811, 22.562], [6.392, 8.474, 23.035], [9.836, 6.794, 15.107], [4.641, 0.557, 24.144], [4.644, 9.59, 22.751], [4.751, 2.886, 18.935], [8.166, 1.63, 20.502], [1.139, 4.337, 22.752], [0.58, 1.5, 17.115], [2.729, 7.876, 16.741], [8.206, 7.627, 16.101], [0.708, 6.604, 16.904], [3.346, 7.793, 14.734], [4.45, 6.123, 15.136], [10.254, 0.415, 15.246], [7.034, 2.202, 15.582], [8.077, 6.982, 20.429], [0.948, 2.354, 11.536], [7.24, 5.84, 15.724], [8.255, 3.99, 15.972], [6.43, 0.49, 20.103], [2.906, 0.435, 20.631], [4.171, 9.59, 14.383], [6.651, 0.329, 17.312], [8.273, 0.623, 16.035], [1.838, 0.463, 13.712], [8.053, 8.679, 19.157], [9.199, 4.204, 12.239], [2.534, 7.091, 13.076], [1.307, 5.506, 18.637], [4.23, 0.936, 11.828], [5.471, 5.899, 16.804], [8.969, 4.06, 14.14], [2.809, 4.053, 15.321], [1.209, 8.579, 14.656], [9.358, 0.228, 17.732], [9.76, 7.944, 17.398], [5.43, 1.995, 16.991], [0.649, 6.803, 13.54], [4.236, 2.075, 15.398], [5.549, 3.044, 11.842], [9.375, 2.444, 16.607], [8.155, 3.008, 19.051], [4.831, 5.602, 18.866]]}, "run_times": ["melt and quench of 2 cells with the learned potential PET-MAD, 64 runs (180 atoms): 3,702 to 5,894 s each on 4 vCPUs (AMD EPYC, Intel Xeon).", "r²SCAN relaxation, 128 runs (180 atoms): 91 to 1,520 s each on 16 vCPUs (AMD EPYC, Intel Xeon).", "HSE06 single point, 4 runs (180 atoms): 464 to 622 s each on 16 vCPUs (AMD EPYC)."]}